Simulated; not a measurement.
{"material": "amorphous B₀.₅Sc₀.₅O₁.₂₉N₀.₁₄ on 4H-SiC", "family": "amorphous insulators on GaN and silicon carbide", "design": {"channel": "4H-SiC", "host": "Sc", "guest": "B", "share": 0.5, "nitrogen": 0.1}, "what": "one periodic stack of amorphous B₀.₅Sc₀.₅O₁.₂₉N₀.₁₄ and 4H-SiC(0001), with two interfaces", "formula": "Sc23B23C120H24N8O69Si120", "method": "Quenched from the melt with the learned potential PET-MAD, and partly relaxed in r²SCAN with the channel's inner planes held. The barriers use this stack's line-up, HSE06 edges for the channel, and dielectric-dependent PBE0 edges for the vibrating glass. The channel is two mirrored halves, whose backs are capped with hydrogen and face each other across a gap.", "check_against_measurements": {"summary": "Barriers for holes were compared with 18 photoemission values from three groups, mostly of simple oxides on GaN. A change of insulator within one group's values was 0.63 eV off, against 1.03 eV for predicting no change, but among the metal oxides alone it was hardly better than predicting no change. Barriers for electrons failed the same check (1.6 eV off, no better than no change), and oxynitrides, the interface's own dipole and the other properties are unchecked.", "properties": {"barrier for holes": {"bar": "missed, with an error in a change of 0.63 eV, where 0.5 was allowed and predicting no change gives 1.03", "least_change_taken_as_resolved": "0.65 eV"}}, "failed": {"barrier for electrons": "an error in a change of 1.63 eV, against a bar of 0.50 and 1.60 for predicting no change"}}, "known_limit": "Against 12 measured cases on GaN and SiC, ten of this method's conduction edges were within about 0.8 eV, as often high as low. MgO's was about 3 eV too low, and that of an oxide of Al and Ti 1.5 eV too high. So a change in the barrier for electrons between insulators was no better than predicting none.", "caveats": ["By our own rule, a cell is partly crystallised if its cations' strongest Bragg peak is over half a perfect crystal's. Glassy ones have 0.15 to 0.4 of it, and some lie between.", "The hybrid's gaps of these glasses can miss those of real films by about 2 eV either way. Silica's is 9.9 eV against a measured 8.9 (Afanas'ev and Stesmans, 2000), and MgO's barriers on GaN are 2.3 eV for holes and 0.1 for electrons, against a measured 1.2 and 2.8 (Supardan and colleagues, 2019)."], "quench_ps": 14.4, "partly_crystallised": false, "strongest_bragg_peak_of_the_cations": 0.184, "barriers_ev": {"electrons": 1.726, "holes": 1.735}, "r2scan_gap_at_one_k_point_ev": 2.631, "largest_force_left_ev_angstrom": 0.103, "structure_from_learned_potential": {"lattice_angstrom": [[9.228, 5.328, 0.0], [-9.228, 5.328, 0.0], [0.0, 0.0, 44.595]], "sites_fractional": [["Si", 0.0008, 0.502, 0.616], ["Si", 0.1652, 0.8365, 0.6152], ["Si", 0.9885, 0.9916, 0.6152], ["Si", 0.1668, 0.3364, 0.6152], ["Si", 0.3374, 0.6692, 0.6124], ["Si", 0.3317, 0.1674, 0.615], ["Si", 0.5033, 0.5024, 0.6147], ["Si", 0.6586, 0.8305, 0.6127], ["Si", 0.4982, 0.0029, 0.6151], ["Si", 0.666, 0.3348, 0.6168], ["Si", 0.8326, 0.6692, 0.6119], ["Si", 0.8346, 0.1619, 0.6152], ["C", 0.1672, 0.6686, 0.6014], ["C", 0.332, 0.0018, 0.6006], ["C", 0.1606, 0.1631, 0.6021], ["C", 0.3351, 0.5009, 0.6001], ["C", 0.4985, 0.8378, 0.5989], ["C", 0.4997, 0.3333, 0.6008], ["C", 0.6653, 0.6675, 0.5992], ["C", 0.8283, 0.9957, 0.5997], ["C", 0.6685, 0.1684, 0.6023], ["C", 0.8328, 0.5003, 0.6015], ["C", 0.0001, 0.8344, 0.5998], ["C", 0.9984, 0.3339, 0.6015], ["Si", 0.1665, 0.6669, 0.5584], ["Si", 0.3331, 0.0004, 0.5583], ["Si", 0.1653, 0.1657, 0.5588], ["Si", 0.3337, 0.4998, 0.558], ["Si", 0.4999, 0.8347, 0.5573], ["Si", 0.4999, 0.3331, 0.5584], ["Si", 0.666, 0.6666, 0.5574], ["Si", 0.8326, 0.9993, 0.5578], ["Si", 0.667, 0.1671, 0.5589], ["Si", 0.833, 0.4993, 0.5585], ["Si", 0.0006, 0.8342, 0.5577], ["Si", 0.9996, 0.3336, 0.5587], ["C", 0.1667, 0.5, 0.5441], ["C", 0.3333, 0.8333, 0.5441], ["C", 0.1667, 1.0, 0.5441], ["C", 0.3333, 0.3333, 0.5441], ["C", 0.5, 0.6667, 0.5441], ["C", 0.5, 0.1667, 0.5441], ["C", 0.6667, 0.5, 0.5441], ["C", 0.8333, 0.8333, 0.5441], ["C", 0.6667, 1.0, 0.5441], ["C", 0.8333, 0.3333, 0.5441], ["C", 0.0, 0.6667, 0.5441], ["C", 0.0, 0.1667, 0.5441], ["Si", 0.1667, 0.5, 0.5016], ["Si", 0.3333, 0.8333, 0.5016], ["Si", 0.1667, 1.0, 0.5016], ["Si", 0.3333, 0.3333, 0.5016], ["Si", 0.5, 0.6667, 0.5016], ["Si", 0.5, 0.1667, 0.5016], ["Si", 0.6667, 0.5, 0.5016], ["Si", 0.8333, 0.8333, 0.5016], ["Si", 0.6667, 1.0, 0.5016], ["Si", 0.8333, 0.3333, 0.5016], ["Si", 0.0, 0.6667, 0.5016], ["Si", 0.0, 0.1667, 0.5016], ["C", 0.1667, 0.6667, 0.4874], ["C", 0.3333, 0.0, 0.4874], ["C", 0.1667, 0.1667, 0.4874], ["C", 0.3333, 0.5, 0.4874], ["C", 0.5, 0.8333, 0.4874], ["C", 0.5, 0.3333, 0.4874], ["C", 0.6667, 0.6667, 0.4874], ["C", 0.8333, 0.0, 0.4874], ["C", 0.6667, 0.1667, 0.4874], ["C", 0.8333, 0.5, 0.4874], ["C", 0.0, 0.8333, 0.4874], ["C", 0.0, 0.3333, 0.4874], ["Si", 0.1667, 0.6667, 0.4451], ["Si", 0.3333, 0.0, 0.4451], ["Si", 0.1667, 0.1667, 0.4451], ["Si", 0.3333, 0.5, 0.4451], ["Si", 0.5, 0.8333, 0.4451], ["Si", 0.5, 0.3333, 0.4451], ["Si", 0.6667, 0.6667, 0.4451], ["Si", 0.8333, 0.0, 0.4451], ["Si", 0.6667, 0.1667, 0.4451], ["Si", 0.8333, 0.5, 0.4451], ["Si", 0.0, 0.8333, 0.4451], ["Si", 0.0, 0.3333, 0.4451], ["C", 1.0, 0.5, 0.4311], ["C", 0.1667, 0.8333, 0.4311], ["C", 0.0, 0.0, 0.4311], ["C", 0.1667, 0.3333, 0.4311], ["C", 0.3333, 0.6667, 0.4311], ["C", 0.3333, 0.1667, 0.4311], ["C", 0.5, 0.5, 0.4311], ["C", 0.6667, 0.8333, 0.4311], ["C", 0.5, 1.0, 0.4311], ["C", 0.6667, 0.3333, 0.4311], ["C", 0.8333, 0.6667, 0.4311], ["C", 0.8333, 0.1667, 0.4311], ["Si", 1.0, 0.5, 0.3887], ["Si", 0.1667, 0.8333, 0.3887], ["Si", 0.0, 0.0, 0.3887], ["Si", 0.1667, 0.3333, 0.3887], ["Si", 0.3333, 0.6667, 0.3887], ["Si", 0.3333, 0.1667, 0.3887], ["Si", 0.5, 0.5, 0.3887], ["Si", 0.6667, 0.8333, 0.3887], ["Si", 0.5, 1.0, 0.3887], ["Si", 0.6667, 0.3333, 0.3887], ["Si", 0.8333, 0.6667, 0.3887], ["Si", 0.8333, 0.1667, 0.3887], ["C", 0.1667, 0.6667, 0.3745], ["C", 0.3333, 0.0, 0.3745], ["C", 0.1667, 0.1667, 0.3745], ["C", 0.3333, 0.5, 0.3745], ["C", 0.5, 0.8333, 0.3745], ["C", 0.5, 0.3333, 0.3745], ["C", 0.6667, 0.6667, 0.3745], ["C", 0.8333, 0.0, 0.3745], ["C", 0.6667, 0.1667, 0.3745], ["C", 0.8333, 0.5, 0.3745], ["C", 0.0, 0.8333, 0.3745], ["C", 0.0, 0.3333, 0.3745], ["H", 0.1667, 0.6667, 0.3505], ["H", 0.3333, 0.0, 0.3505], ["H", 0.1667, 0.1667, 0.3505], ["H", 0.3333, 0.5, 0.3505], ["H", 0.5, 0.8333, 0.3505], ["H", 0.5, 0.3333, 0.3505], ["H", 0.6667, 0.6667, 0.3505], ["H", 0.8333, 0.0, 0.3505], ["H", 0.6667, 0.1667, 0.3505], ["H", 0.8333, 0.5, 0.3505], ["H", 0.0, 0.8333, 0.3505], ["H", 0.0, 0.3333, 0.3505], ["Si", 0.0043, 0.5087, 0.9977], ["Si", 0.1629, 0.8405, 0.0004], ["Si", 0.0014, 0.0024, 0.0031], ["Si", 0.1768, 0.3422, 0.9997], ["Si", 0.3353, 0.6775, 0.0018], ["Si", 0.3356, 0.1693, 0.999], ["Si", 0.4972, 0.503, 0.0023], ["Si", 0.6646, 0.8352, 0.003], ["Si", 0.5034, 0.0063, 0.9994], ["Si", 0.6679, 0.3388, 0.9984], ["Si", 0.8234, 0.6682, 0.9998], ["Si", 0.834, 0.1644, 0.997], ["C", 0.1662, 0.6735, 0.0138], ["C", 0.334, 0.0026, 0.0137], ["C", 0.1696, 0.1721, 0.014], ["C", 0.3335, 0.5074, 0.0153], ["C", 0.5019, 0.8409, 0.0152], ["C", 0.5005, 0.3365, 0.0138], ["C", 0.6624, 0.6682, 0.0165], ["C", 0.8337, 0.002, 0.0145], ["C", 0.6711, 0.1726, 0.0128], ["C", 0.8351, 0.5049, 0.0123], ["C", 0.9949, 0.8327, 0.015], ["C", 0.0027, 0.3368, 0.0106], ["Si", 0.166, 0.6678, 0.0564], ["Si", 0.3337, 0.0005, 0.0562], ["Si", 0.1678, 0.1682, 0.0565], ["Si", 0.3332, 0.5011, 0.0572], ["Si", 0.5003, 0.8348, 0.0571], ["Si", 0.5003, 0.3335, 0.0563], ["Si", 0.6661, 0.6666, 0.0577], ["Si", 0.8332, 0.0006, 0.0569], ["Si", 0.6678, 0.168, 0.0557], ["Si", 0.8338, 0.5007, 0.0556], ["Si", 0.9988, 0.8324, 0.0569], ["Si", 0.0001, 0.3339, 0.0552], ["C", 0.1667, 0.5, 0.0705], ["C", 0.3333, 0.8333, 0.0705], ["C", 0.1667, 1.0, 0.0705], ["C", 0.3333, 0.3333, 0.0705], ["C", 0.5, 0.6667, 0.0705], ["C", 0.5, 0.1667, 0.0705], ["C", 0.6667, 0.5, 0.0705], ["C", 0.8333, 0.8333, 0.0705], ["C", 0.6667, 1.0, 0.0705], ["C", 0.8333, 0.3333, 0.0705], ["C", 0.0, 0.6667, 0.0705], ["C", 0.0, 0.1667, 0.0705], ["Si", 0.1667, 0.5, 0.1129], ["Si", 0.3333, 0.8333, 0.1129], ["Si", 0.1667, 1.0, 0.1129], ["Si", 0.3333, 0.3333, 0.1129], ["Si", 0.5, 0.6667, 0.1129], ["Si", 0.5, 0.1667, 0.1129], ["Si", 0.6667, 0.5, 0.1129], ["Si", 0.8333, 0.8333, 0.1129], ["Si", 0.6667, 1.0, 0.1129], ["Si", 0.8333, 0.3333, 0.1129], ["Si", 0.0, 0.6667, 0.1129], ["Si", 0.0, 0.1667, 0.1129], ["C", 0.1667, 0.6667, 0.1271], ["C", 0.3333, 0.0, 0.1271], ["C", 0.1667, 0.1667, 0.1271], ["C", 0.3333, 0.5, 0.1271], ["C", 0.5, 0.8333, 0.1271], ["C", 0.5, 0.3333, 0.1271], ["C", 0.6667, 0.6667, 0.1271], ["C", 0.8333, 0.0, 0.1271], ["C", 0.6667, 0.1667, 0.1271], ["C", 0.8333, 0.5, 0.1271], ["C", 0.0, 0.8333, 0.1271], ["C", 0.0, 0.3333, 0.1271], ["Si", 0.1667, 0.6667, 0.1694], ["Si", 0.3333, 0.0, 0.1694], ["Si", 0.1667, 0.1667, 0.1694], ["Si", 0.3333, 0.5, 0.1694], ["Si", 0.5, 0.8333, 0.1694], ["Si", 0.5, 0.3333, 0.1694], ["Si", 0.6667, 0.6667, 0.1694], ["Si", 0.8333, 0.0, 0.1694], ["Si", 0.6667, 0.1667, 0.1694], ["Si", 0.8333, 0.5, 0.1694], ["Si", 0.0, 0.8333, 0.1694], ["Si", 0.0, 0.3333, 0.1694], ["C", 1.0, 0.5, 0.1834], ["C", 0.1667, 0.8333, 0.1834], ["C", 0.0, 0.0, 0.1834], ["C", 0.1667, 0.3333, 0.1834], ["C", 0.3333, 0.6667, 0.1834], ["C", 0.3333, 0.1667, 0.1834], ["C", 0.5, 0.5, 0.1834], ["C", 0.6667, 0.8333, 0.1834], ["C", 0.5, 1.0, 0.1834], ["C", 0.6667, 0.3333, 0.1834], ["C", 0.8333, 0.6667, 0.1834], ["C", 0.8333, 0.1667, 0.1834], ["Si", 1.0, 0.5, 0.2258], ["Si", 0.1667, 0.8333, 0.2258], ["Si", 0.0, 0.0, 0.2258], ["Si", 0.1667, 0.3333, 0.2258], ["Si", 0.3333, 0.6667, 0.2258], ["Si", 0.3333, 0.1667, 0.2258], ["Si", 0.5, 0.5, 0.2258], ["Si", 0.6667, 0.8333, 0.2258], ["Si", 0.5, 1.0, 0.2258], ["Si", 0.6667, 0.3333, 0.2258], ["Si", 0.8333, 0.6667, 0.2258], ["Si", 0.8333, 0.1667, 0.2258], ["C", 0.1667, 0.6667, 0.24], ["C", 0.3333, 0.0, 0.24], ["C", 0.1667, 0.1667, 0.24], ["C", 0.3333, 0.5, 0.24], ["C", 0.5, 0.8333, 0.24], ["C", 0.5, 0.3333, 0.24], ["C", 0.6667, 0.6667, 0.24], ["C", 0.8333, 0.0, 0.24], ["C", 0.6667, 0.1667, 0.24], ["C", 0.8333, 0.5, 0.24], ["C", 0.0, 0.8333, 0.24], ["C", 0.0, 0.3333, 0.24], ["H", 0.1667, 0.6667, 0.264], ["H", 0.3333, 0.0, 0.264], ["H", 0.1667, 0.1667, 0.264], ["H", 0.3333, 0.5, 0.264], ["H", 0.5, 0.8333, 0.264], ["H", 0.5, 0.3333, 0.264], ["H", 0.6667, 0.6667, 0.264], ["H", 0.8333, 0.0, 0.264], ["H", 0.6667, 0.1667, 0.264], ["H", 0.8333, 0.5, 0.264], ["H", 0.0, 0.8333, 0.264], ["H", 0.0, 0.3333, 0.264], ["B", 0.6405, 0.6705, 0.9613], ["B", 0.3159, 0.2813, 0.776], ["O", 0.0477, 0.3634, 0.7411], ["O", 0.8023, 0.761, 0.694], ["O", 0.6345, 0.1367, 0.9095], ["O", 0.694, 0.5412, 0.8141], ["O", 0.0166, 0.6537, 0.8317], ["O", 0.3194, 0.9939, 0.6988], ["O", 0.5174, 0.0151, 0.9628], ["N", 0.7657, 0.4455, 0.8566], ["B", 0.5457, 0.7373, 0.8565], ["Sc", 0.0101, 0.1255, 0.9276], ["O", 0.5787, 0.8757, 0.8583], ["O", 0.6602, 0.3424, 0.9617], ["O", 0.4041, 0.6184, 0.8543], ["O", 0.5015, 0.9878, 0.7881], ["O", 0.5318, 0.1902, 0.7278], ["O", 0.3404, 0.7003, 0.9658], ["O", 0.661, 0.3372, 0.6536], ["Sc", 0.8253, 0.6668, 0.8539], ["O", 0.4001, 0.2779, 0.7528], ["B", 0.7294, 0.4386, 0.8258], ["O", 0.3582, 0.1186, 0.8947], ["O", 0.8227, 0.9326, 0.9145], ["O", 0.5382, 0.8154, 0.7641], ["O", 0.8173, 0.7087, 0.8997], ["Sc", 0.1358, 0.9959, 0.6864], ["O", 0.3321, 0.8426, 0.7499], ["O", 0.5343, 0.6341, 0.7919], ["Sc", 0.2479, 0.6091, 0.8828], ["B", 0.3496, 0.4788, 0.9499], ["O", 0.8321, 0.6855, 0.6486], ["O", 0.0102, 0.5115, 0.6524], ["N", 0.9437, 0.9598, 0.6547], ["O", 0.5368, 0.3533, 0.9094], ["O", 0.1387, 0.6727, 0.9164], ["B", 0.4582, 0.6651, 0.7716], ["O", 0.9172, 0.9902, 0.7625], ["Sc", 0.1861, 0.613, 0.739], ["Sc", 0.7238, 0.517, 0.9277], ["O", 0.6473, 0.8055, 0.9654], ["O", 0.7721, 0.0063, 0.806], ["O", 0.205, 0.1989, 0.7016], ["O", 0.162, 0.8457, 0.6519], ["Sc", 0.0538, 0.1659, 0.7302], ["O", 0.4663, 0.09, 0.8309], ["O", 0.6337, 0.816, 0.6496], ["B", 0.0251, 0.9433, 0.8353], ["O", 0.3411, 0.1635, 0.963], ["O", 0.8079, 0.2153, 0.8486], ["N", 0.4949, 0.5333, 0.9627], ["Sc", 0.9837, 0.1413, 0.7986], ["O", 0.644, 0.6894, 0.8532], ["O", 0.3681, 0.6911, 0.6491], ["Sc", 0.8108, 0.5404, 0.7708], ["O", 0.4843, 0.797, 0.6929], ["Sc", 0.3175, 0.8263, 0.6783], ["B", 0.4366, 0.268, 0.8881], ["B", 0.8526, 0.8052, 0.6665], ["O", 0.017, 0.9986, 0.9661], ["O", 0.8322, 0.1296, 0.9613], ["B", 0.0107, 0.559, 0.6812], ["O", 0.1798, 0.3473, 0.6511], ["O", 0.2989, 0.0329, 0.7918], ["O", 0.336, 0.1748, 0.6524], ["B", 0.3803, 0.6992, 0.9369], ["Sc", 0.2042, 0.8982, 0.8953], ["O", 0.0845, 0.0909, 0.8308], ["Sc", 0.7999, 0.3047, 0.8878], ["Sc", 0.5077, 0.1744, 0.6816], ["O", 0.42, 0.3206, 0.8615], ["O", 0.1466, 0.6361, 0.6959], ["Sc", 0.7132, 0.5375, 0.6871], ["O", 0.0063, 0.5323, 0.7659], ["O", 0.9285, 0.2347, 0.9064], ["B", 0.8861, 0.8488, 0.9107], ["B", 0.4555, 0.8824, 0.7656], ["O", 0.8733, 0.7555, 0.7631], ["Sc", 0.7468, 0.8236, 0.7898], ["B", 0.5331, 0.326, 0.732], ["B", 0.9645, 0.8931, 0.7512], ["O", 0.897, 0.8446, 0.8232], ["O", 0.14, 0.8574, 0.9636], ["B", 0.0685, 0.9193, 0.9498], ["O", 0.4872, 0.0047, 0.6519], ["N", 0.0874, 0.9518, 0.7324], ["B", 0.4178, 0.0362, 0.8029], ["O", 0.3672, 0.3175, 0.8053], ["O", 0.3261, 0.5784, 0.761], ["Sc", 0.4875, 0.502, 0.8303], ["N", 0.7715, 0.6626, 0.9626], ["O", 0.2231, 0.3656, 0.9627], ["N", 0.0436, 0.919, 0.9184], ["O", 0.8915, 0.5346, 0.6958], ["Sc", 0.3008, 0.142, 0.8355], ["O", 0.5149, 0.5089, 0.6513], ["O", 0.9961, 0.3361, 0.7943], ["Sc", 0.5, 0.1731, 0.9369], ["B", 0.8959, 0.0638, 0.669], ["Sc", 0.9499, 0.4225, 0.8327], ["B", 0.1229, 0.7708, 0.8457], ["Sc", 0.3384, 0.3515, 0.6742], ["O", 0.1717, 0.2256, 0.7715], ["B", 0.0086, 0.4007, 0.767], ["O", 0.9078, 0.0813, 0.6983], ["O", 0.8472, 0.1384, 0.6514], ["O", 0.7701, 0.3789, 0.8032], ["Sc", 0.6569, 0.9867, 0.9306], ["Sc", 0.3093, 0.0398, 0.7436], ["O", 0.3359, 0.5552, 0.9259], ["B", 0.0574, 0.3088, 0.889], ["O", 0.6639, 0.4529, 0.7411], ["O", 0.8877, 0.4884, 0.9179], ["N", 0.1146, 0.9022, 0.8526], ["O", 0.5072, 0.3652, 0.701], ["B", 0.5058, 0.7675, 0.6652], ["O", 0.4539, 0.8085, 0.9182], ["O", 0.2346, 0.7728, 0.8618], ["N", 0.071, 0.4256, 0.8704], ["B", 0.0219, 0.5683, 0.9316], ["O", 0.1494, 0.2584, 0.8961], ["O", 0.0259, 0.532, 0.9615], ["Sc", 0.6445, 0.0447, 0.8322]]}, "structure_after_r2scan": {"lattice_angstrom": [[9.228, 5.328, 0.0], [-9.228, 5.328, 0.0], [0.0, 0.0, 44.595]], "sites_fractional": [["Si", 0.9999, 0.4989, 0.6158], ["Si", 0.164, 0.8324, 0.6149], ["Si", 0.988, 0.9886, 0.6151], ["Si", 0.1676, 0.3338, 0.6156], ["Si", 0.3364, 0.6659, 0.612], ["Si", 0.3316, 0.1645, 0.615], ["Si", 0.5022, 0.4986, 0.615], ["Si", 0.6581, 0.8277, 0.6127], ["Si", 0.4972, 0.9988, 0.6149], ["Si", 0.665, 0.3313, 0.6164], ["Si", 0.832, 0.666, 0.6114], ["Si", 0.8353, 0.1595, 0.6155], ["C", 0.1663, 0.6653, 0.6012], ["C", 0.3312, 0.9989, 0.6006], ["C", 0.1607, 0.1608, 0.6023], ["C", 0.3348, 0.4982, 0.6001], ["C", 0.498, 0.8349, 0.5988], ["C", 0.4989, 0.3306, 0.6008], ["C", 0.6645, 0.6647, 0.5993], ["C", 0.8277, 0.9935, 0.5997], ["C", 0.6684, 0.1652, 0.6025], ["C", 0.8322, 0.4974, 0.6012], ["C", 0.9994, 0.8317, 0.5997], ["C", 0.9988, 0.3316, 0.6018], ["Si", 0.1664, 0.6664, 0.5584], ["Si", 0.333, 0.9999, 0.5583], ["Si", 0.1652, 0.1651, 0.559], ["Si", 0.3337, 0.4993, 0.5581], ["Si", 0.4999, 0.8343, 0.5573], ["Si", 0.4998, 0.3328, 0.5585], ["Si", 0.6656, 0.666, 0.5575], ["Si", 0.8323, 0.9989, 0.5578], ["Si", 0.6671, 0.1665, 0.559], ["Si", 0.8328, 0.4987, 0.5584], ["Si", 0.0006, 0.834, 0.5577], ["Si", 0.9997, 0.3331, 0.5588], ["C", 0.1667, 0.5, 0.5441], ["C", 0.3333, 0.8333, 0.5441], ["C", 0.1667, 1.0, 0.5441], ["C", 0.3333, 0.3333, 0.5441], ["C", 0.5, 0.6667, 0.5441], ["C", 0.5, 0.1667, 0.5441], ["C", 0.6667, 0.5, 0.5441], ["C", 0.8333, 0.8333, 0.5441], ["C", 0.6667, 1.0, 0.5441], ["C", 0.8333, 0.3333, 0.5441], ["C", 0.0, 0.6667, 0.5441], ["C", 0.0, 0.1667, 0.5441], ["Si", 0.1667, 0.5, 0.5016], ["Si", 0.3333, 0.8333, 0.5016], ["Si", 0.1667, 1.0, 0.5016], ["Si", 0.3333, 0.3333, 0.5016], ["Si", 0.5, 0.6667, 0.5016], ["Si", 0.5, 0.1667, 0.5016], ["Si", 0.6667, 0.5, 0.5016], ["Si", 0.8333, 0.8333, 0.5016], ["Si", 0.6667, 1.0, 0.5016], ["Si", 0.8333, 0.3333, 0.5016], ["Si", 0.0, 0.6667, 0.5016], ["Si", 0.0, 0.1667, 0.5016], ["C", 0.1667, 0.6667, 0.4874], ["C", 0.3333, 0.0, 0.4874], ["C", 0.1667, 0.1667, 0.4874], ["C", 0.3333, 0.5, 0.4874], ["C", 0.5, 0.8333, 0.4874], ["C", 0.5, 0.3333, 0.4874], ["C", 0.6667, 0.6667, 0.4874], ["C", 0.8333, 0.0, 0.4874], ["C", 0.6667, 0.1667, 0.4874], ["C", 0.8333, 0.5, 0.4874], ["C", 0.0, 0.8333, 0.4874], ["C", 0.0, 0.3333, 0.4874], ["Si", 0.1667, 0.6667, 0.4451], ["Si", 0.3333, 0.0, 0.4451], ["Si", 0.1667, 0.1667, 0.4451], ["Si", 0.3333, 0.5, 0.4451], ["Si", 0.5, 0.8333, 0.4451], ["Si", 0.5, 0.3333, 0.4451], ["Si", 0.6667, 0.6667, 0.4451], ["Si", 0.8333, 0.0, 0.4451], ["Si", 0.6667, 0.1667, 0.4451], ["Si", 0.8333, 0.5, 0.4451], ["Si", 0.0, 0.8333, 0.4451], ["Si", 0.0, 0.3333, 0.4451], ["C", 1.0, 0.5, 0.4311], ["C", 0.1667, 0.8333, 0.4311], ["C", 0.0, 0.0, 0.4311], ["C", 0.1667, 0.3333, 0.4311], ["C", 0.3333, 0.6667, 0.4311], ["C", 0.3333, 0.1667, 0.4311], ["C", 0.5, 0.5, 0.4311], ["C", 0.6667, 0.8333, 0.4311], ["C", 0.5, 1.0, 0.4311], ["C", 0.6667, 0.3333, 0.4311], ["C", 0.8333, 0.6667, 0.4311], ["C", 0.8333, 0.1667, 0.4311], ["Si", 1.0, 0.5, 0.3887], ["Si", 0.1667, 0.8333, 0.3887], ["Si", 0.0, 0.0, 0.3887], ["Si", 0.1667, 0.3333, 0.3887], ["Si", 0.3333, 0.6667, 0.3887], ["Si", 0.3333, 0.1667, 0.3887], ["Si", 0.5, 0.5, 0.3887], ["Si", 0.6667, 0.8333, 0.3887], ["Si", 0.5, 1.0, 0.3887], ["Si", 0.6667, 0.3333, 0.3887], ["Si", 0.8333, 0.6667, 0.3887], ["Si", 0.8333, 0.1667, 0.3887], ["C", 0.1667, 0.6667, 0.3745], ["C", 0.3333, 0.0, 0.3745], ["C", 0.1667, 0.1667, 0.3745], ["C", 0.3333, 0.5, 0.3745], ["C", 0.5, 0.8333, 0.3745], ["C", 0.5, 0.3333, 0.3745], ["C", 0.6667, 0.6667, 0.3745], ["C", 0.8333, 0.0, 0.3745], ["C", 0.6667, 0.1667, 0.3745], ["C", 0.8333, 0.5, 0.3745], ["C", 0.0, 0.8333, 0.3745], ["C", 0.0, 0.3333, 0.3745], ["H", 0.1667, 0.6667, 0.3505], ["H", 0.3333, 0.0, 0.3505], ["H", 0.1667, 0.1667, 0.3505], ["H", 0.3333, 0.5, 0.3505], ["H", 0.5, 0.8333, 0.3505], ["H", 0.5, 0.3333, 0.3505], ["H", 0.6667, 0.6667, 0.3505], ["H", 0.8333, 0.0, 0.3505], ["H", 0.6667, 0.1667, 0.3505], ["H", 0.8333, 0.5, 0.3505], ["H", 0.0, 0.8333, 0.3505], ["H", 0.0, 0.3333, 0.3505], ["Si", 0.0051, 0.5057, 0.9976], ["Si", 0.1646, 0.8378, 0.0003], ["Si", 0.0026, 0.9995, 0.0024], ["Si", 0.1769, 0.3392, 0.9996], ["Si", 0.3355, 0.6743, 0.0016], ["Si", 0.3367, 0.1666, 0.9988], ["Si", 0.498, 0.4995, 0.002], ["Si", 0.6652, 0.8325, 0.0028], ["Si", 0.5037, 0.003, 0.9995], ["Si", 0.6693, 0.3363, 0.9984], ["Si", 0.8252, 0.6664, 0.9995], ["Si", 0.8346, 0.1611, 0.9969], ["C", 0.1667, 0.6708, 0.0137], ["C", 0.3348, 0.0002, 0.0137], ["C", 0.17, 0.1695, 0.0137], ["C", 0.3342, 0.5049, 0.0151], ["C", 0.5024, 0.8379, 0.0151], ["C", 0.5016, 0.334, 0.0138], ["C", 0.6635, 0.6661, 0.0163], ["C", 0.8349, 0.9991, 0.0143], ["C", 0.6717, 0.17, 0.0127], ["C", 0.8364, 0.5028, 0.0122], ["C", 0.9966, 0.8309, 0.0148], ["C", 0.0031, 0.3344, 0.0105], ["Si", 0.1662, 0.6675, 0.0563], ["Si", 0.3338, 0.9999, 0.0561], ["Si", 0.1677, 0.1675, 0.0563], ["Si", 0.3333, 0.5008, 0.057], ["Si", 0.5003, 0.8344, 0.057], ["Si", 0.5003, 0.3331, 0.0562], ["Si", 0.6661, 0.6662, 0.0576], ["Si", 0.8334, 0.9999, 0.0567], ["Si", 0.668, 0.1676, 0.0556], ["Si", 0.834, 0.5005, 0.0555], ["Si", 0.9988, 0.832, 0.0568], ["Si", 0.0001, 0.3333, 0.0551], ["C", 0.1667, 0.5, 0.0705], ["C", 0.3333, 0.8333, 0.0705], ["C", 0.1667, 1.0, 0.0705], ["C", 0.3333, 0.3333, 0.0705], ["C", 0.5, 0.6667, 0.0705], ["C", 0.5, 0.1667, 0.0705], ["C", 0.6667, 0.5, 0.0705], ["C", 0.8333, 0.8333, 0.0705], ["C", 0.6667, 1.0, 0.0705], ["C", 0.8333, 0.3333, 0.0705], ["C", 0.0, 0.6667, 0.0705], ["C", 0.0, 0.1667, 0.0705], ["Si", 0.1667, 0.5, 0.1129], ["Si", 0.3333, 0.8333, 0.1129], ["Si", 0.1667, 1.0, 0.1129], ["Si", 0.3333, 0.3333, 0.1129], ["Si", 0.5, 0.6667, 0.1129], ["Si", 0.5, 0.1667, 0.1129], ["Si", 0.6667, 0.5, 0.1129], ["Si", 0.8333, 0.8333, 0.1129], ["Si", 0.6667, 1.0, 0.1129], ["Si", 0.8333, 0.3333, 0.1129], ["Si", 0.0, 0.6667, 0.1129], ["Si", 0.0, 0.1667, 0.1129], ["C", 0.1667, 0.6667, 0.1271], ["C", 0.3333, 0.0, 0.1271], ["C", 0.1667, 0.1667, 0.1271], ["C", 0.3333, 0.5, 0.1271], ["C", 0.5, 0.8333, 0.1271], ["C", 0.5, 0.3333, 0.1271], ["C", 0.6667, 0.6667, 0.1271], ["C", 0.8333, 0.0, 0.1271], ["C", 0.6667, 0.1667, 0.1271], ["C", 0.8333, 0.5, 0.1271], ["C", 0.0, 0.8333, 0.1271], ["C", 0.0, 0.3333, 0.1271], ["Si", 0.1667, 0.6667, 0.1694], ["Si", 0.3333, 0.0, 0.1694], ["Si", 0.1667, 0.1667, 0.1694], ["Si", 0.3333, 0.5, 0.1694], ["Si", 0.5, 0.8333, 0.1694], ["Si", 0.5, 0.3333, 0.1694], ["Si", 0.6667, 0.6667, 0.1694], ["Si", 0.8333, 0.0, 0.1694], ["Si", 0.6667, 0.1667, 0.1694], ["Si", 0.8333, 0.5, 0.1694], ["Si", 0.0, 0.8333, 0.1694], ["Si", 0.0, 0.3333, 0.1694], ["C", 1.0, 0.5, 0.1834], ["C", 0.1667, 0.8333, 0.1834], ["C", 0.0, 0.0, 0.1834], ["C", 0.1667, 0.3333, 0.1834], ["C", 0.3333, 0.6667, 0.1834], ["C", 0.3333, 0.1667, 0.1834], ["C", 0.5, 0.5, 0.1834], ["C", 0.6667, 0.8333, 0.1834], ["C", 0.5, 1.0, 0.1834], ["C", 0.6667, 0.3333, 0.1834], ["C", 0.8333, 0.6667, 0.1834], ["C", 0.8333, 0.1667, 0.1834], ["Si", 1.0, 0.5, 0.2258], ["Si", 0.1667, 0.8333, 0.2258], ["Si", 0.0, 0.0, 0.2258], ["Si", 0.1667, 0.3333, 0.2258], ["Si", 0.3333, 0.6667, 0.2258], ["Si", 0.3333, 0.1667, 0.2258], ["Si", 0.5, 0.5, 0.2258], ["Si", 0.6667, 0.8333, 0.2258], ["Si", 0.5, 1.0, 0.2258], ["Si", 0.6667, 0.3333, 0.2258], ["Si", 0.8333, 0.6667, 0.2258], ["Si", 0.8333, 0.1667, 0.2258], ["C", 0.1667, 0.6667, 0.24], ["C", 0.3333, 0.0, 0.24], ["C", 0.1667, 0.1667, 0.24], ["C", 0.3333, 0.5, 0.24], ["C", 0.5, 0.8333, 0.24], ["C", 0.5, 0.3333, 0.24], ["C", 0.6667, 0.6667, 0.24], ["C", 0.8333, 0.0, 0.24], ["C", 0.6667, 0.1667, 0.24], ["C", 0.8333, 0.5, 0.24], ["C", 0.0, 0.8333, 0.24], ["C", 0.0, 0.3333, 0.24], ["H", 0.1667, 0.6667, 0.264], ["H", 0.3333, 0.0, 0.264], ["H", 0.1667, 0.1667, 0.264], ["H", 0.3333, 0.5, 0.264], ["H", 0.5, 0.8333, 0.264], ["H", 0.5, 0.3333, 0.264], ["H", 0.6667, 0.6667, 0.264], ["H", 0.8333, 0.0, 0.264], ["H", 0.6667, 0.1667, 0.264], ["H", 0.8333, 0.5, 0.264], ["H", 0.0, 0.8333, 0.264], ["H", 0.0, 0.3333, 0.264], ["B", 0.6413, 0.6659, 0.9612], ["B", 0.3139, 0.2562, 0.7754], ["O", 0.0492, 0.3421, 0.7415], ["O", 0.7989, 0.75, 0.6935], ["O", 0.6436, 0.1293, 0.9106], ["O", 0.703, 0.5176, 0.8139], ["O", 0.0293, 0.6374, 0.8334], ["O", 0.3132, 0.9782, 0.6984], ["O", 0.5164, 0.0086, 0.9629], ["N", 0.7761, 0.4316, 0.8571], ["B", 0.5595, 0.7278, 0.8527], ["Sc", 0.011, 0.1231, 0.9282], ["O", 0.5787, 0.8593, 0.8578], ["O", 0.6635, 0.3395, 0.9616], ["O", 0.4254, 0.5994, 0.8545], ["O", 0.51, 0.971, 0.7875], ["O", 0.5278, 0.1661, 0.7265], ["O", 0.3381, 0.6938, 0.9656], ["O", 0.6588, 0.3324, 0.6532], ["Sc", 0.8379, 0.6518, 0.8526], ["O", 0.3923, 0.2494, 0.7515], ["B", 0.738, 0.4157, 0.8264], ["O", 0.3682, 0.1076, 0.895], ["O", 0.8276, 0.9312, 0.9138], ["O", 0.5396, 0.7927, 0.7648], ["O", 0.809, 0.703, 0.8972], ["Sc", 0.1276, 0.9748, 0.687], ["O", 0.3331, 0.8195, 0.7507], ["O", 0.537, 0.6003, 0.7876], ["Sc", 0.2711, 0.6038, 0.882], ["B", 0.3511, 0.4727, 0.9501], ["O", 0.8318, 0.679, 0.6481], ["O", 0.007, 0.5054, 0.6522], ["N", 0.9401, 0.9519, 0.6546], ["O", 0.5443, 0.3458, 0.9086], ["O", 0.1457, 0.6641, 0.9163], ["B", 0.465, 0.6396, 0.7679], ["O", 0.9145, 0.9637, 0.7638], ["Sc", 0.1874, 0.5909, 0.7385], ["Sc", 0.7265, 0.5128, 0.9276], ["O", 0.6469, 0.801, 0.9652], ["O", 0.7775, 0.9829, 0.8083], ["O", 0.1941, 0.1784, 0.7009], ["O", 0.1589, 0.8352, 0.6516], ["Sc", 0.0454, 0.1408, 0.7307], ["O", 0.4798, 0.0772, 0.8304], ["O", 0.6315, 0.811, 0.6496], ["B", 0.0411, 0.927, 0.8358], ["O", 0.3453, 0.1611, 0.9629], ["O", 0.8227, 0.2023, 0.8515], ["N", 0.4961, 0.5286, 0.9625], ["Sc", 0.9882, 0.1147, 0.7997], ["O", 0.6636, 0.6974, 0.8417], ["O", 0.3664, 0.685, 0.6487], ["Sc", 0.8143, 0.5151, 0.7711], ["O", 0.4786, 0.783, 0.693], ["Sc", 0.312, 0.8125, 0.678], ["B", 0.4459, 0.2563, 0.8875], ["B", 0.8502, 0.7975, 0.6663], ["O", 0.0191, 0.9929, 0.9652], ["O", 0.8319, 0.1236, 0.9612], ["B", 0.0044, 0.5473, 0.6813], ["O", 0.1858, 0.3435, 0.6513], ["O", 0.3065, 0.0133, 0.7923], ["O", 0.3383, 0.1697, 0.6524], ["B", 0.376, 0.6915, 0.9367], ["Sc", 0.2122, 0.8824, 0.8968], ["O", 0.097, 0.0741, 0.8318], ["Sc", 0.8074, 0.2966, 0.8893], ["Sc", 0.5051, 0.1614, 0.6809], ["O", 0.433, 0.3065, 0.8602], ["O", 0.1401, 0.6219, 0.6965], ["Sc", 0.7066, 0.5244, 0.6839], ["O", 0.0155, 0.5117, 0.7678], ["O", 0.9566, 0.259, 0.9094], ["B", 0.886, 0.8419, 0.9095], ["B", 0.4583, 0.8603, 0.7659], ["O", 0.8714, 0.7286, 0.7634], ["Sc", 0.7481, 0.7944, 0.7932], ["B", 0.5311, 0.3015, 0.7327], ["B", 0.961, 0.8675, 0.752], ["O", 0.9205, 0.8279, 0.8217], ["O", 0.1434, 0.8525, 0.9634], ["B", 0.0677, 0.9097, 0.9493], ["O", 0.4843, 0.995, 0.6518], ["N", 0.0841, 0.9288, 0.7329], ["B", 0.4281, 0.0193, 0.8027], ["O", 0.3704, 0.2965, 0.8042], ["O", 0.3378, 0.5544, 0.7547], ["Sc", 0.4976, 0.4834, 0.8273], ["N", 0.7722, 0.659, 0.9624], ["O", 0.2239, 0.3601, 0.9627], ["N", 0.04, 0.8981, 0.918], ["O", 0.8841, 0.5224, 0.6957], ["Sc", 0.3121, 0.1254, 0.835], ["O", 0.5131, 0.4997, 0.6518], ["O", 0.0023, 0.3111, 0.7951], ["Sc", 0.5039, 0.168, 0.9372], ["B", 0.893, 0.0544, 0.6693], ["Sc", 0.9638, 0.4068, 0.833], ["B", 0.1368, 0.7563, 0.8468], ["Sc", 0.3358, 0.3388, 0.6758], ["O", 0.1692, 0.1991, 0.7717], ["B", 0.0154, 0.3787, 0.7681], ["O", 0.8975, 0.0641, 0.6988], ["O", 0.8517, 0.1354, 0.6515], ["O", 0.7785, 0.3533, 0.8045], ["Sc", 0.6548, 0.9745, 0.9318], ["Sc", 0.3069, 0.0143, 0.7436], ["O", 0.3376, 0.5489, 0.9258], ["B", 0.0763, 0.3076, 0.8893], ["O", 0.6579, 0.4163, 0.7452], ["O", 0.893, 0.4901, 0.9172], ["N", 0.1279, 0.8866, 0.8538], ["O", 0.5106, 0.3532, 0.702], ["B", 0.503, 0.7585, 0.6651], ["O", 0.4487, 0.8011, 0.9177], ["O", 0.2531, 0.7635, 0.8619], ["N", 0.0983, 0.4195, 0.8685], ["B", 0.0266, 0.563, 0.9314], ["O", 0.152, 0.2377, 0.8957], ["O", 0.0259, 0.5255, 0.9613], ["Sc", 0.6591, 0.0364, 0.8331]]}, "definitions": "The barrier for holes is the channel's valence edge less the insulator's, and that for electrons is the insulator's conduction edge less the channel's. By our own rule, the glass's valence edge passes over one filled level for every 20 anions, which in oxides usually puts it 0.2 to 0.7 eV under the highest, and with nitrogen can put it further. Its conduction edge passes over up to as many empty levels that are spread over fewer than ten atoms.", "run_times": ["r²SCAN and HSE06 on the channel's crystal (8 atoms): 8 s on 16 vCPUs (Intel Xeon).", "melt, quench and vibrations of the glass with PET-MAD, 6 runs (121 atoms): 3,296 to 3,415 s each on 4 vCPUs (AMD EPYC).", "r²SCAN relaxation of the glass in the DFT code, 6 runs (121 atoms): 228 to 532 s each on 16 vCPUs (AMD EPYC).", "levels of the glass in the DFT code, once with HSE06 and twice with dielectric-dependent PBE0, 6 runs (121 atoms): 295 to 1,188 s each on 16 vCPUs (AMD EPYC, Intel Xeon).", "melt and quench of the insulator on the channel with PET-MAD, 10 runs (291 atoms): 1,593 to 5,458 s each on 16 vCPUs (AMD EPYC).", "r²SCAN relaxation of the stack in the DFT code, 10 runs (387 atoms): 239 to 724 s each on 16 vCPUs (AMD EPYC, Intel Xeon)."]}